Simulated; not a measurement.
{"material": "C2/m CuAl(001) on Cmce CoGe₂(111)", "family": "joints between two conductors", "design": {"substrate": "CoGe2", "film": "CuAl", "fit": 1}, "method": "One abrupt interface between two stoichiometric slabs in vacuum, at 0 K, with the film strained to the substrate. Indices are on the axes of each space group's standard setting. Each crystal was relaxed beforehand in r²SCAN+rVV10 in VASP. The learned potential PET-MAD ranked its faces and endings, and with D3 chose the arrangement, and but for magnetic metals and some other magnets set the film's thinning and inner displacements and each slab's far face, which DFT holds as they are. r²SCAN+rVV10 in our DFT code (PAW, 480 eV, dipole correction) relaxed up to 6 Å on each side of the interface, and the same atoms of each slab alone, for up to three pairs of endings. The values are those of the pair with the highest work of separation less the cost of its two cuts, which is the potential's less what the bare slabs gain in DFT.", "check_against_measurements": {"summary": "The works were compared with published values for 30 pairs. The 6 pairs of solid elements, whose values rest on estimated surface energies, were 0.27 J/m² off (root mean square), but the 24 of a metal on a carbide, nitride or boride, mostly measured as liquid drops and then raised by 28% (the median by which the solid metals' calculated surface energies exceed their liquids' measured surface tensions), were 1.3 J/m² too high on average, and their differences hardly beat predicting none (1.15 against 1.26 J/m²). The work functions of 41 faces, nearly all of elements, were 0.31 eV off, and 0.11 eV too low on average. Works between other compounds, and the distance, are unchecked. About a fifth of the library was added after this comparison: most of its magnets, ordered alloys and semimetals, every crystal of over 24 atoms, and those with Pr, Nd or a noble gas.", "properties": {"work of separation": {"bar": "missed, with an error in a change of 1.18 J/m², against a bar of 0.45 and 1.44 for predicting no change", "least_change_taken_as_resolved": "1.45 J/m²"}, "contact potential": {"bar": "missed, with an error in a change of 0.41 eV, against a bar of 0.30 and 0.82 for predicting no change", "least_change_taken_as_resolved": "0.45 eV"}}}, "warnings": ["Nothing tests how far the two crystals would react in time, or whether this interface could be grown. Other faces, endings or oxygen contents can give very different values."], "substrate": {"formula": "CoGe2", "space_group": "Cmce", "lattice_lengths_A": [10.748, 5.582, 5.584], "face": "(111)", "cells_in_the_ending": 1, "outer_planes_before_relaxing": "Ge₃, Co₂ at 0.5 Å, Co₂Ge at 1.4 Å, Ge₂ at 1.9 Å", "on_the_relaxed_bare_face": "each element's outermost atom lies at a depth of 0.0 Å for Ge and 0.4 Å for Co", "bare_work_function_eV": 4.69}, "film": {"formula": "CuAl", "space_group": "C2/m", "lattice_lengths_A": [11.932, 4.062, 6.834], "face": "(001)", "cells_in_the_ending": 1, "outer_planes_before_relaxing": "Cu₂, Al₂ at 1.4 Å, Al at 1.7 Å, Cu₂ at 3.0 Å", "on_the_relaxed_bare_face": "each element's outermost atom lies at a depth of 0.0 Å for Cu and 1.3 Å for Al", "note": "The lattice lengths are the unstrained crystal's, and the bare levels the strained film's.", "bare_work_function_eV": 4.49}, "fit": "2 cells of CuAl(001) on 1 of CoGe₂(111), with [110] along [1-10], in 45.2 Å² and 108 atoms; the film is strained by −2.8% and −4.0% in the plane and +3.2% along its normal", "values": {"work_of_separation_J_per_m2": 2.98, "shortest_distance_across_A": 2.45, "contact_potential_eV": -0.2}, "standard_errors": {}, "definitions": {"work_of_separation_J_per_m2": "The energy to part the interface into two relaxed slabs, with the film still strained.", "shortest_distance_across_A": "The shortest distance between an atom of the substrate and one of the film.", "contact_potential_eV": "The film's work function less the substrate's, on the bare faces that join."}, "search": ["the learned potential PET-MAD, with D3's dispersion, relaxed 126 placings of 9 pairs of endings, and has a work of separation of 3.12 J/m² for this one", "CoGe₂ ends, before relaxing and in one cell of its face, in Ge₃, Co₂ at 0.5 Å, Co₂Ge at 1.4 Å, Ge₂ at 1.9 Å", "CuAl ends, before relaxing and in one cell of its face, in Cu₂, Al₂ at 1.4 Å, Al at 1.7 Å, Cu₂ at 3.0 Å"], "other_endings": ["in the same DFT with CuAl ending in Cu₂, CuAl₂ at 1.3 Å, Cu₂ at 2.7 Å, which ranks 0.18 J/m² behind: contact potential +0.11 eV and work of separation 2.86 J/m², with a bare work function of 4.80 eV for CuAl and Cu–Ge nearest across (its joined cell's furthest atom, of Ge, moved 0.29 Å)", "in the same DFT with CuAl ending in CuAl₂, Cu₂ at 1.3 Å, Al₂ at 2.7 Å, which ranks 0.21 J/m² behind: contact potential −0.78 eV and work of separation 2.77 J/m², with a bare work function of 3.91 eV for CuAl and Al–Co nearest across (its joined cell's furthest atom, of Al, moved 0.47 Å)"], "bonding": "shortest distance across 2.45 Å (Cu–Ge, the film's atom first); contacts within 1.17 times their covalent radii and 0.7 Å of both atoms' shortest: Cu–Ge 19.9 per nm² at 2.45–2.73 Å, Cu–Co 13.3 per nm² at 2.52–2.60 Å, Al–Co 4.4 per nm² at 2.79–2.80 Å", "structure": {"cell_A": [[6.056, 0.0, 0.0], [-2.573, 7.465, 0.0], [0.0, 0.0, 44.8]], "symbols": "Ge Ge Ge Ge Ge Co Co Co Co Ge Ge Ge Ge Ge Ge Ge Ge Co Co Co Co Ge Ge Ge Ge Ge Ge Ge Ge Co Co Co Co Ge Ge Ge Ge Ge Ge Ge Ge Co Co Co Co Ge Ge Ge Al Cu Al Cu Cu Al Al Al Cu Cu Al Cu Al Cu Cu Al Al Al Cu Cu Al Cu Al Cu Cu Al Al Al Cu Cu Al Cu Al Cu Cu Al Al Al Cu Cu Al Cu Al Cu Cu Al Al Al Cu Cu Al Cu Al Cu Cu Al Al Al Cu Cu", "substrate_atoms": 48, "positions_from_the_learned_potential_A": [[3.43, 4.68, 7.03], [4.31, 2.16, 7.02], [-0.55, 6.05, 7.82], [0.77, 2.38, 7.81], [2.04, 6.96, 8.38], [2.71, 0.92, 8.34], [1.43, 4.69, 8.37], [4.95, 1.69, 9.36], [3.65, 5.45, 9.38], [2.99, 3.12, 9.4], [0.85, 0.28, 9.72], [-0.45, 4.02, 9.74], [3.39, 0.43, 10.68], [1.65, 5.5, 10.69], [-0.44, 1.93, 11.63], [-1.74, 5.67, 11.65], [2.17, 2.83, 11.82], [0.16, 4.22, 12.1], [1.45, 0.5, 12.11], [2.4, 5.01, 12.96], [3.69, 1.28, 12.96], [0.41, 6.41, 13.2], [4.32, 3.57, 13.45], [3.02, 7.32, 13.46], [0.88, 3.72, 14.38], [1.69, 1.35, 14.38], [3.03, 5.22, 15.3], [4.31, 1.49, 15.31], [-0.41, 6.12, 15.56], [0.15, 0.05, 15.78], [-1.14, 3.78, 15.79], [2.4, 0.83, 16.64], [1.11, 4.56, 16.63], [0.36, 2.22, 17.02], [1.75, 6.86, 17.1], [3.0, 3.14, 17.12], [-1.66, 7.01, 18.08], [-0.85, 4.65, 18.09], [3.04, 1.05, 18.93], [1.73, 4.79, 18.91], [-0.51, 1.92, 19.5], [3.64, 3.37, 19.41], [2.39, 7.06, 19.4], [-0.15, 4.17, 20.42], [1.15, 0.37, 20.42], [3.89, 5.53, 20.62], [1.73, 2.7, 20.7], [0.49, 6.44, 20.69], [4.89, 1.71, 37.78], [0.81, 0.3, 37.77], [0.19, 6.35, 37.7], [2.3, 7.08, 36.53], [2.79, 0.98, 36.49], [0.88, 0.32, 35.18], [4.47, 1.56, 34.94], [0.74, 6.54, 34.7], [0.12, 2.15, 33.42], [2.77, 7.24, 33.4], [1.39, 0.5, 32.09], [0.79, 6.56, 32.08], [4.05, 1.42, 32.06], [0.09, 2.14, 30.75], [2.73, 7.22, 30.69], [0.84, 6.58, 29.4], [0.95, 0.35, 29.18], [4.55, 1.58, 28.96], [2.65, 0.94, 27.67], [-0.77, 6.01, 27.61], [1.34, 6.75, 26.34], [4.59, 1.6, 26.3], [0.51, 0.19, 26.28], [2.61, 0.92, 24.98], [-0.78, 6.01, 24.94], [4.68, 1.63, 23.65], [0.97, 6.63, 23.51], [1.0, 0.38, 23.17], [2.62, 7.22, 21.91], [3.02, 1.06, 21.98], [3.6, 5.44, 37.78], [-0.48, 4.03, 37.77], [1.48, 2.62, 37.7], [3.59, 3.35, 36.53], [1.51, 4.72, 36.49], [-0.4, 4.06, 35.18], [3.19, 5.3, 34.94], [2.02, 2.81, 34.7], [-1.17, 5.88, 33.42], [4.06, 3.51, 33.4], [0.1, 4.23, 32.09], [2.07, 2.82, 32.08], [2.77, 5.15, 32.06], [-1.19, 5.88, 30.75], [4.02, 3.49, 30.69], [2.12, 2.85, 29.4], [-0.34, 4.08, 29.18], [3.26, 5.31, 28.96], [1.36, 4.67, 27.67], [0.52, 2.28, 27.61], [2.63, 3.02, 26.34], [3.31, 5.33, 26.31], [-0.77, 3.93, 26.28], [1.33, 4.66, 24.96], [0.5, 2.28, 24.94], [3.39, 5.37, 23.69], [2.27, 2.88, 23.52], [-0.29, 4.07, 23.2], [3.93, 3.43, 21.91], [1.72, 4.78, 22.05]], "relaxed_positions_A": [[3.43, 4.68, 7.03], [4.31, 2.16, 7.02], [-0.55, 6.05, 7.82], [0.77, 2.38, 7.81], [2.04, 6.96, 8.38], [2.71, 0.92, 8.34], [1.43, 4.69, 8.37], [4.95, 1.69, 9.36], [3.65, 5.45, 9.38], [2.99, 3.12, 9.4], [0.85, 0.28, 9.72], [-0.45, 4.02, 9.74], [3.39, 0.43, 10.68], [1.65, 5.5, 10.69], [-0.44, 1.93, 11.63], [-1.74, 5.67, 11.65], [2.17, 2.83, 11.82], [0.16, 4.22, 12.1], [1.45, 0.5, 12.11], [2.4, 5.01, 12.96], [3.69, 1.28, 12.96], [0.41, 6.41, 13.2], [4.32, 3.57, 13.45], [3.02, 7.32, 13.46], [0.88, 3.72, 14.38], [1.69, 1.35, 14.38], [3.03, 5.22, 15.3], [4.31, 1.49, 15.31], [-0.41, 6.12, 15.56], [0.17, 0.07, 15.81], [-1.12, 3.79, 15.81], [2.4, 0.83, 16.66], [1.1, 4.55, 16.65], [0.37, 2.22, 17.03], [1.75, 6.86, 17.11], [3.02, 3.14, 17.12], [-1.66, 7.01, 18.09], [-0.85, 4.65, 18.1], [3.07, 1.06, 18.93], [1.76, 4.79, 18.91], [-0.49, 1.93, 19.49], [3.66, 3.39, 19.47], [2.42, 7.07, 19.45], [-0.14, 4.18, 20.48], [1.17, 0.37, 20.46], [3.89, 5.53, 20.64], [1.74, 2.7, 20.72], [0.5, 6.45, 20.7], [4.91, 1.71, 37.9], [0.83, 0.3, 37.88], [0.21, 6.35, 37.81], [2.32, 7.08, 36.64], [2.81, 0.98, 36.6], [0.9, 0.33, 35.29], [4.49, 1.56, 35.05], [0.75, 6.54, 34.81], [0.14, 2.15, 33.53], [2.79, 7.24, 33.51], [1.41, 0.5, 32.2], [0.81, 6.56, 32.19], [4.07, 1.42, 32.17], [0.11, 2.14, 30.86], [2.75, 7.22, 30.8], [0.85, 6.58, 29.51], [0.97, 0.35, 29.29], [4.56, 1.58, 29.07], [2.66, 0.94, 27.78], [-0.75, 6.01, 27.72], [1.33, 6.74, 26.43], [4.61, 1.6, 26.38], [0.55, 0.2, 26.38], [2.64, 0.93, 25.06], [-0.79, 6.01, 25.01], [4.69, 1.62, 23.7], [0.97, 6.63, 23.57], [1.02, 0.38, 23.25], [2.63, 7.21, 21.96], [3.02, 1.06, 22.03], [3.62, 5.44, 37.9], [-0.46, 4.03, 37.88], [1.5, 2.62, 37.81], [3.61, 3.35, 36.64], [1.53, 4.72, 36.6], [-0.39, 4.06, 35.29], [3.21, 5.3, 35.05], [2.04, 2.81, 34.81], [-1.15, 5.88, 33.53], [4.08, 3.51, 33.51], [0.12, 4.23, 32.2], [2.09, 2.82, 32.19], [2.79, 5.15, 32.17], [-1.17, 5.88, 30.86], [4.04, 3.49, 30.8], [2.14, 2.85, 29.51], [-0.32, 4.08, 29.29], [3.28, 5.31, 29.07], [1.38, 4.67, 27.78], [0.54, 2.28, 27.72], [2.62, 3.01, 26.44], [3.32, 5.34, 26.4], [-0.74, 3.93, 26.37], [1.35, 4.66, 25.06], [0.5, 2.27, 25.01], [3.39, 5.37, 23.75], [2.27, 2.87, 23.59], [-0.28, 4.08, 23.27], [3.93, 3.43, 21.97], [1.71, 4.77, 22.09]], "largest_force_eV_per_A": 0.017}, "run_times": ["structure search with the learned potential PET-MAD and D3 (108 atoms): 532 s on 16 vCPUs (AMD EPYC).", "r²SCAN+rVV10 relaxation of a slab in our DFT code, 7 runs (48 to 108 atoms): 95 to 476 s each on 16 vCPUs (Intel Xeon).", "r²SCAN+rVV10 single point of a slab in our DFT code, 7 runs (48 to 108 atoms): 67 to 466 s each on 16 vCPUs (Intel Xeon)."]}